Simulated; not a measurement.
{"formula": "RaAmTa2O7", "space_group": "Immm", "property": "band gap", "method": {"name": "HSE06, without phonons or spin–orbit coupling", "program": "dft", "known_error": "In our tests HSE06 left no gap in two magnets that are measured to have one of about 1 eV or more."}, "notes": ["The calculation keeps the crystal's symmetry, so it could miss a gap that needs orbitals or charges to order, or atoms to pair.", "The remaining notes are on the crystal's structure and ground state.", "Nearly all the compounds of Am and Ra from which the hull is built are copies of like elements' compounds, so a missing competing phase is likelier than usual.", "A partly filled 5f shell has several states in r²SCAN, and a calculation can end in one that is up to 0.1 eV per atom above the lowest, with another gap and another ranking of the magnetic orders. In our tests against measurement, r²SCAN bound trivalent americium too weakly, by about 0.8 eV for each Am atom, and tetravalent by 0.4. So it can make americium divalent where it really isn't.", "The ground state's moments on americium are the spins alone, without the orbital moments that spin–orbit coupling brings. In trivalent americium, the usual kind, the orbital moment cancels the spin, so americium may really have no moment.", "r²SCAN puts the filled 5f levels of americium too high and the empty ones too low, which can close a gap.", "Without a U, r²SCAN can turn an insulating oxide or halide with moments into a metal.", "r²SCAN can give a metal moments that are too large, or that the real one lacks, and can choose the wrong order."], "values": {"band_gap_eV": 0.0}, "structure": {"cell": {"a": 4.011, "b": 7.876, "c": 20.67}, "sites": [["Ra", "4i", 0, 0, 0.2382], ["Am", "2a", 0, 0, 0], ["Am", "2d", 0.5, 0, 0.5], ["Ta", "8l", 0, 0.251, 0.3994], ["O", "4h", 0, 0.208, 0.5], ["O", "4i", 0, 0, 0.3905], ["O", "4j", 0.5, 0, 0.0767], ["O", "8l", 0, 0.2494, 0.0887], ["O", "8l", 0, 0.295, 0.3109]], "relaxed_in": "r²SCAN", "starting_structure": "a guess, made by putting other elements into another crystal's structure, with its cell estimated from like compounds, by learned potentials and a fit to DFT's volumes"}, "ground_state": {"method": "r²SCAN", "program": "dft", "energy_above_hull_meV_per_atom": 0, "band_gap_eV": 0.0, "band_gap_with_spin_orbit_eV": 0.0, "magnetic_order": "antiferromagnetic"}, "notes_on_the_results": {"notes": ["The remaining notes are on the crystal's structure and ground state.", "Spin–orbit coupling takes the ground state's density of states at the Fermi level from 0.31 to 0.23 per eV per atom."]}, "run_times": {"this_property": ["HSE06 single point with band energies, 2 runs (44 atoms, 6 k-points, bands at 3 k-points, spin-polarised): 18 to 31 min each on 32 vCPUs (Intel Xeon).", "PBEsol+U single point, 3 runs (44 atoms, 6 k-points, spin-polarised): 67 s to 1.8 min each on 4 vCPUs (Intel Xeon), summing to 4.5 min.", "PBEsol+U search for the lowest filling of the orbitals (44 atoms, 6 k-points, spin-polarised, light settings): 45 s on 4 vCPUs (Intel Xeon).", "Together these used 27 vCPU-hours."]}}